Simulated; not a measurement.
{"formula": "LaSc2In3", "space_group": "P4/mmm", "property": "Bader charges", "method": {"name": "r²SCAN, with Bader's analysis of the density", "program": "our DFT code", "known_error": "In our tests on over 100 crystals, our DFT code's and VASP's mean charges of an element differed by 0.01 e in the median, and by about 0.3 e at most, in perchlorates, where our DFT code's match a calculation with all the electrons."}, "notes": ["A Bader charge is not an oxidation state: in a salt it's usually smaller, and in an alloy it also counts how the atoms share the space.", "Our own script averages the atoms' charges, and gives any maximum of the density on a bond between two like atoms of a non-metal or metalloid to those atoms.", "Electrons between the atoms, as in an electride, count as an atom's unless the density has a maximum there."], "structure": {"cell": {"a": 3.642, "c": 11.304}, "sites": [["La", "1a", 0, 0, 0], ["Sc", "2g", 0, 0, 0.3488], ["In", "1d", 0.5, 0.5, 0.5], ["In", "2h", 0.5, 0.5, 0.1988]], "relaxed_in": "r²SCAN", "starting_structure": "a calculated one from the Alexandria database"}, "values": {"mean_charges_e": {"La": 1.1, "Sc": 1.35, "In": -1.27}, "mean_basin_volumes_Å3": {"La": 25.6, "Sc": 13.6, "In": 32.3}}, "ground_state": {"method": "r²SCAN", "program": "our DFT code", "energy_above_hull_meV_per_atom": 36, "magnetic_order": "none"}, "run_times": {"this_property": ["Our DFT code, r²SCAN single point with Bader charges (6 atoms, 588 k-points): 14 s on 4 vCPUs (AMD EPYC)."]}}